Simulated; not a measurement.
{"formula": "Zn2SnTa2O8", "space_group": "C2/c", "property": "band gap", "method": {"name": "HSE06, without phonons or spin–orbit coupling, but for the values that name the coupling", "program": "dft", "known_error": "In our tests on 25 oxides of early transition metals to which it gave 2 to 4 eV, HSE06 missed the measured gap, mostly an edge of absorption, by 0.4 eV on average, and was usually too wide."}, "notes": ["HSE06's band edges were sought on its k-mesh, at points where the ground state's bands lie at or near their edges, and where its own levels pointed to a narrower gap. So a place that symmetry doesn't fix is usually taken from those bands, and is only rough.", "The change that spin–orbit coupling makes to the gap is from HSE06 made self-consistent with it.", "Coordinates of k are in the reciprocal axes of the conventional cell."], "structure": {"cell": {"a": 20.809, "b": 5.871, "c": 5.381, "beta": 92.55}, "sites": [["Zn", "8f", 0.2211, 0.151, 0.2226], ["Sn", "4e", 0, 0.185, 0.25], ["Ta", "8f", 0.126, 0.3408, 0.7149], ["O", "8f", 0.0692, 0.1136, 0.6157], ["O", "8f", 0.0822, 0.4126, 0.0193], ["O", "8f", 0.1825, 0.3877, 0.4173], ["O", "8f", 0.199, 0.1496, 0.8539]], "relaxed_in": "r²SCAN", "starting_structure": "a calculated one from the Materials Project"}, "values": {"band_gap_eV": 3.7, "gap_type": "indirect, but nearly direct", "valence_top_at": "near k = (1, 0.31, 0)", "conduction_bottom_at": "zone-boundary point k = (1, 0, 0)", "least_direct_gap_eV": 3.72, "least_direct_gap_at": "zone-boundary point k = (1, 0, 0)", "band_gap_with_spin_orbit_eV": 3.69, "least_direct_gap_with_spin_orbit_eV": 3.71}, "ground_state": {"method": "r²SCAN", "program": "dft", "energy_above_hull_meV_per_atom": 73, "band_gap_eV": 2.95, "band_gap_with_spin_orbit_eV": 2.92, "magnetic_order": "none"}, "run_times": {"this_property": ["HSE06 single point with band energies, 2 runs (26 atoms): 21 s (15 k-points, bands at 3 k-points) and 39 s (36 k-points, bands at 6 k-points) on 16 vCPUs (AMD EPYC).", "HSE06+SOC single point with band energies (26 atoms, 15 k-points, bands at 3 k-points): 74 s on 32 vCPUs (AMD EPYC).", "Together these used 55 vCPU-minutes."]}}